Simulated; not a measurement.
{"formula": "CaHfV2O8", "space_group": "I-4m2", "property": "effective masses", "method": {"name": "r²SCAN without spin–orbit coupling or phonons, as the bare bands' conductivity masses, averaged over each edge's carriers at 300 K", "program": "The DFT code and BoltzTraP2 26.3.1", "known_error": "We have no test on bands as narrow as its holes', whose masses depend strongly on the functional, and whose real carriers often hop as small polarons, while in our tests the electrons' masses of 12 semiconductors were 8% off HSE06's."}, "notes": ["A carrier's mass is the harmonic mean over directions.", "The distance to the next band is the least at one k-point, among the states within 0.1 eV of the edge.", "The remaining notes are on the crystal's structure and ground state.", "In our tests on thirteen oxides of pentavalent V, the gap in r²SCAN was from 13% narrower than the measured one to 30% wider, and more often wider."], "structure": {"cell": {"a": 6.985, "c": 6.128}, "sites": [["Ca", "2a", 0, 0, 0], ["Hf", "2c", 0, 0.5, 0.25], ["V", "2b", 0, 0, 0.5], ["V", "2d", 0, 0.5, 0.75], ["O", "8i", 0.1978, 0, 0.6646], ["O", "8i", 0.3219, 0, 0.06]], "relaxed_in": "r²SCAN", "starting_structure": "a calculated one from the Alexandria database"}, "values": {"electron_mass_mₑ": 1.1, "electron_masses_by_direction_mₑ": {"in the ab plane": 1.1, "along c": 0.9}, "electron_density_of_states_mass_mₑ": 1.0, "effective_density_of_conduction_states_at_300_K_per_cm3": 2.6e+19, "conduction_bottom_at": "Γ", "distance_to_the_next_conduction_band_eV": 0.63, "hole_mass_mₑ": 4.7, "hole_masses_by_direction_mₑ": {"in the ab plane": 3.9, "along c": 8.0}, "hole_density_of_states_mass_mₑ": 6.9, "effective_density_of_valence_states_at_300_K_per_cm3": 4.6e+20, "valence_top_at": "Γ", "distance_to_the_next_valence_band_eV": 0.13}, "ground_state": {"method": "r²SCAN", "program": "dft", "energy_above_hull_meV_per_atom": 5, "magnetic_order": "none"}, "run_times": {"this_property": ["r²SCAN single point with band energies, 3 runs (12 atoms, 4×4×4 k-mesh): from 9 s (bands at 1 k-point) to 17 s (bands at 62 k-points) on 4 vCPUs (AMD EPYC), summing to 39 s.", "r²SCAN single point with band energies, 3 runs (12 atoms, 4×4×4 k-mesh): from 15 s to 20 s (both of those: bands at 320 k-points) on 16 vCPUs (AMD EPYC), summing to 51 s.", "BoltzTraP2, band interpolation and Boltzmann transport (12 atoms, 4 bands, 292 irreducible k-points): 6 s on 4 vCPUs (Intel Xeon).", "Together these used 17 vCPU-minutes."]}}